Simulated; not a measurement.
{"formula": "MgMnTe4", "space_group": "P2_1/c", "property": "Bader charges", "method": {"name": "r²SCAN+rVV10, with Bader's analysis of the density", "program": "our DFT code", "known_error": "In our tests on over 100 crystals, our DFT code's and VASP's mean charges of an element differed by 0.01 e in the median, and by about 0.3 e at most, in perchlorates, where our DFT code's match a calculation with all the electrons."}, "notes": ["Sites are numbered by element in the order of the structure's list, and are given only where an element's atoms differ by 0.05 e or more.", "A Bader charge is not an oxidation state: in a salt it's usually smaller, and in an alloy it also counts how the atoms share the space.", "Our own script averages the atoms' charges, and gives any maximum of the density on a bond between two like atoms of a non-metal or metalloid to those atoms.", "The values leave out spin–orbit coupling.", "The remaining notes are on the crystal's structure and ground state.", "Without a U, the gap in r²SCAN+rVV10 of a compound with moments on an open d shell can be several times too narrow.", "r²SCAN+rVV10 can choose the wrong magnetic order, or give one to a crystal that really has none."], "values": {"mean_charges_e": {"Mg": 1.62, "Mn": 0.99, "Te": -0.65}, "charges_of_unlike_sites_e": {"Te1": -0.71, "Te2": -0.6}, "mean_basin_volumes_Å3": {"Mg": 6.7, "Mn": 14.1, "Te": 37.3}}, "structure": {"cell": {"a": 6.989, "b": 6.975, "c": 6.969, "beta": 89.81}, "sites": [["Mg", "2a", 0, 0, 0], ["Mn", "2d", 0.5, 0, 0.5], ["Te", "4e", 0.1191, 0.1113, 0.3875], ["Te", "4e", 0.391, 0.6179, 0.3831]], "relaxed_in": "r²SCAN+rVV10", "starting_structure": "a calculated one from the Materials Project"}, "ground_state": {"method": "r²SCAN+rVV10", "program": "our DFT code", "energy_above_hull_meV_per_atom": 6, "magnetic_order": "antiferromagnetic"}, "run_times": {"this_property": ["Our DFT code, r²SCAN+rVV10 single point with Bader charges (12 atoms, 108 k-points, spin-polarised): 48 s on 16 vCPUs (AMD EPYC)."]}}